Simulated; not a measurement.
{"series": "A film of wurtzite Al₀.₇₅Y₀.₂₅N (0001), 8 cation planes thick, at the polar bulk's lattice, between two like electrodes", "what_changes": "both electrodes", "about": "These values are gathered from the members' own records, and the series may have further members that aren't given here. A pair of members is compared in the methods that have both. The methods disagree on it if two put it in opposite orders, each by more than any stated margin, and it's otherwise too close to tell if one is within that margin. Signs are counted likewise. A percentage is null where the mean size is within the margin. Agreement between methods doesn't show that they're right.", "quantities": [{"quantity": "the electron barrier at the top electrode, with the polarisation pointing towards it, with HSE06's band edges, in eV", "methods_and_checks": ["Each is a shorted, periodic stack at 0 K, relaxed in r²SCAN+rVV10 in VASP from one domain, with interfaces that the learned potential PET-MAD proposed. The other methods are single points on that structure. The electrodes are strained onto the film, by amounts and in cells that can differ between members. An alloy is one ordered arrangement. A stack with an electrode of pure Fe, Co or Ni has collinear spin, and any other has no spin, even if it's magnetic. A barrier is the distance from the Fermi level to the film's band edge, extrapolated to its outermost cations along the straight line of the electrostatic potential at its middle's atoms, whose slope is the field. In a polar (001) fluorite that line is fitted with a tail from each face, which falls to 31% a plane, so its field is the one that the middle would have without the faces' distortions. The values with HSE06's edges are r²SCAN+rVV10's, moved by HSE06's shift of the edge in the film's bulk, so for one bulk their changes are r²SCAN+rVV10's own. These ideal interfaces miss our marks against measured ones, which are rough, oxidised and full of defects. Our 52 barriers with HSE06's edges are a mean of 0.6 eV (28%) off, counting three that we couldn't calculate as wholly wrong, and their changes between electrodes 0.47 eV (94%), with 71% of signs right. In GaN the Fermi level always came out too near the valence band, by up to 1.2 eV. In our own tests, HSE06 in the whole stack differed from its edges alone by a mean of 0.15 eV, and by up to 0.7 (25%). An electrode twice as thick moved two stacks' barriers by up to 0.07 eV (3%), and Quantum ESPRESSO matched VASP's PBEsol barriers to a mean of 0.01 eV (under 1%). Faces of nearly the same energy can have very different barriers, and the search can miss a lower one. Between HfO₂, Hf₀.₅Zr₀.₅O₂ and ZrO₂ on one electrode, beyond the usual shift between those films, 30% of the barriers differed by over 0.25 eV (14% of their mean), and the worst by 2.5 eV, which can reverse the change on switching. So such a difference may come from the face that was found, and not from the film or electrode."], "members": [{"member": "B-ended ZrB₂(0001)", "note": "Its cell has 37 Å², with an electrode strained by up to 6%.", "HSE06's edges on r²SCAN+rVV10's line-up": 2.15}, {"member": "C-ended TaC(111)", "note": "Its cell has 37 Å², with an electrode strained by up to 6%.", "HSE06's edges on r²SCAN+rVV10's line-up": 2.21}, {"member": "Co(0001)", "note": "Its cell has 37 Å², with an electrode strained by up to 3%.", "HSE06's edges on r²SCAN+rVV10's line-up": 1.81}, {"member": "Cu(111)", "note": "Its cell has 37 Å², with an electrode strained by up to 4%.", "HSE06's edges on r²SCAN+rVV10's line-up": 1.73}, {"member": "Hf(0001)", "note": "Its cell has 37 Å², with an electrode strained by up to 5%. It has doubts on a band edge that may pin a lower method. ", "HSE06's edges on r²SCAN+rVV10's line-up": 1.06}, {"member": "Hf-ended HfN(111)", "note": "Its cell has 37 Å², with an electrode strained by up to 5%.", "HSE06's edges on r²SCAN+rVV10's line-up": 1.21}, {"member": "Mo(110)", "note": "Its cell has 75 Å², with an electrode strained by up to 5%. The film is reconstructed at the face that the polarisation points towards, which can move a barrier by several tenths of an eV. ", "HSE06's edges on r²SCAN+rVV10's line-up": 1.69}, {"member": "N-ended HfN(111)", "note": "Its cell has 37 Å², with an electrode strained by up to 5%. The film is reconstructed at the face that the polarisation points away from, which can move a barrier by several tenths of an eV. It has doubts on a distorted electrode.", "HSE06's edges on r²SCAN+rVV10's line-up": 1.74}, {"member": "N-ended NbN(111)", "note": "Its cell has 37 Å², with an electrode strained by up to 7%. The film is reconstructed at the face that the polarisation points away from, which can move a barrier by several tenths of an eV. It has doubts on a distorted electrode and the k-mesh.", "HSE06's edges on r²SCAN+rVV10's line-up": 1.99}, {"member": "N-ended TaN(111)", "note": "Its cell has 37 Å², with an electrode strained by up to 8%. It has doubts on a distorted electrode."}, {"member": "N-ended ZrN(111)", "note": "Its cell has 37 Å², with an electrode strained by up to 3%. The film is reconstructed at the face that the polarisation points away from, which can move a barrier by several tenths of an eV. It has doubts on a distorted electrode. ", "HSE06's edges on r²SCAN+rVV10's line-up": 2.02}, {"member": "Nb-ended NbN(111)", "note": "Its cell has 37 Å², with an electrode strained by up to 7%. It has doubts on a distorted electrode.", "HSE06's edges on r²SCAN+rVV10's line-up": 1.28}, {"member": "Ni(111)", "note": "Its cell has 37 Å², with an electrode strained by up to 3%.", "HSE06's edges on r²SCAN+rVV10's line-up": 1.97}, {"member": "Si-ended CoSi₂(111)", "note": "Its cell has 37 Å², with an electrode strained by up to 3%. It has doubts on a distorted electrode.", "HSE06's edges on r²SCAN+rVV10's line-up": 1.63}, {"member": "Si-ended NiSi₂(111)", "note": "Its cell has 37 Å², with an electrode strained by up to 2%.", "HSE06's edges on r²SCAN+rVV10's line-up": 1.29}, {"member": "Ta-ended TaC(111)", "note": "Its cell has 37 Å², with an electrode strained by up to 6%. It has doubts on spin.", "HSE06's edges on r²SCAN+rVV10's line-up": 1.27}, {"member": "Ta-ended TaN(111)", "note": "Its cell has 37 Å², with an electrode strained by up to 8%. It has doubts on a distorted electrode.", "HSE06's edges on r²SCAN+rVV10's line-up": 1.51}, {"member": "W(110)", "note": "Its cell has 75 Å², with an electrode strained by up to 5%. The film is reconstructed at the face that the polarisation points towards, which can move a barrier by several tenths of an eV. "}, {"member": "Zr(0001)", "note": "Its cell has 37 Å², with an electrode strained by up to 3%. It has doubts on carriers that may spill into the film in r²SCAN+rVV10. ", "HSE06's edges on r²SCAN+rVV10's line-up": 1.54}, {"member": "Zr-ended ZrB₂(0001)", "note": "Its cell has 37 Å², with an electrode strained by up to 6%. ", "HSE06's edges on r²SCAN+rVV10's line-up": 1.63}, {"member": "Zr-ended ZrN(111)", "note": "Its cell has 37 Å², with an electrode strained by up to 3%. ", "HSE06's edges on r²SCAN+rVV10's line-up": 1.39}]}, {"quantity": "the electron barrier at the top electrode, with the polarisation pointing towards it, in eV", "methods_and_checks": ["Each is a shorted, periodic stack at 0 K, relaxed in r²SCAN+rVV10 in VASP from one domain, with interfaces that the learned potential PET-MAD proposed. The other methods are single points on that structure. The electrodes are strained onto the film, by amounts and in cells that can differ between members. An alloy is one ordered arrangement. A stack with an electrode of pure Fe, Co or Ni has collinear spin, and any other has no spin, even if it's magnetic. A barrier is the distance from the Fermi level to the film's band edge, extrapolated to its outermost cations along the straight line of the electrostatic potential at its middle's atoms, whose slope is the field. In a polar (001) fluorite that line is fitted with a tail from each face, which falls to 31% a plane, so its field is the one that the middle would have without the faces' distortions. These ideal interfaces miss our marks against measured ones, which are rough, oxidised and full of defects. Our 52 barriers with HSE06's edges are a mean of 0.6 eV (28%) off, counting three that we couldn't calculate as wholly wrong, and their changes between electrodes 0.47 eV (94%), with 71% of signs right. In GaN the Fermi level always came out too near the valence band, by up to 1.2 eV. In our own tests, HSE06 in the whole stack differed from its edges alone by a mean of 0.15 eV, and by up to 0.7 (25%). An electrode twice as thick moved two stacks' barriers by up to 0.07 eV (3%), and Quantum ESPRESSO matched VASP's PBEsol barriers to a mean of 0.01 eV (under 1%). Faces of nearly the same energy can have very different barriers, and the search can miss a lower one. Between HfO₂, Hf₀.₅Zr₀.₅O₂ and ZrO₂ on one electrode, beyond the usual shift between those films, 30% of the barriers differed by over 0.25 eV (14% of their mean), and the worst by 2.5 eV, which can reverse the change on switching. So such a difference may come from the face that was found, and not from the film or electrode."], "members": [{"member": "B-ended ZrB₂(0001)", "note": "Its cell has 37 Å², with an electrode strained by up to 6%.", "r²SCAN+rVV10": 2.06, "PBEsol": 1.68, "LDA": 1.73, "RPBE": 1.79, "TASK": 2.88}, {"member": "C-ended TaC(111)", "note": "Its cell has 37 Å², with an electrode strained by up to 6%.", "r²SCAN+rVV10": 2.12, "PBEsol": 1.7, "LDA": 1.76, "RPBE": 1.8, "TASK": 2.96}, {"member": "Co(0001)", "note": "Its cell has 37 Å², with an electrode strained by up to 3%.", "PBEsol": 1.34, "LDA": 1.41}, {"member": "Cu(111)", "note": "Its cell has 37 Å², with an electrode strained by up to 4%.", "r²SCAN+rVV10": 1.64, "PBEsol": 1.27, "LDA": 1.32, "RPBE": 1.36}, {"member": "Hf(0001)", "note": "Its cell has 37 Å², with an electrode strained by up to 5%. It has doubts on a band edge that may pin a lower method. ", "r²SCAN+rVV10": 0.96, "PBEsol": 0.7, "LDA": 0.76, "RPBE": 0.78, "TASK": 1.57}, {"member": "Hf-ended HfN(111)", "note": "Its cell has 37 Å², with an electrode strained by up to 5%.", "PBEsol": 0.83, "LDA": 0.89, "RPBE": 0.91, "TASK": 1.76}, {"member": "Mo(110)", "note": "Its cell has 75 Å², with an electrode strained by up to 5%. The film is reconstructed at the face that the polarisation points towards, which can move a barrier by several tenths of an eV. ", "r²SCAN+rVV10": 1.59, "PBEsol": 1.24, "LDA": 1.29, "RPBE": 1.33, "TASK": 2.31}, {"member": "N-ended HfN(111)", "note": "Its cell has 37 Å², with an electrode strained by up to 5%. The film is reconstructed at the face that the polarisation points away from, which can move a barrier by several tenths of an eV. It has doubts on a distorted electrode.", "r²SCAN+rVV10": 1.65, "PBEsol": 1.41, "LDA": 1.51, "RPBE": 1.44}, {"member": "N-ended NbN(111)", "note": "Its cell has 37 Å², with an electrode strained by up to 7%. The film is reconstructed at the face that the polarisation points away from, which can move a barrier by several tenths of an eV. It has doubts on a distorted electrode and the k-mesh.", "r²SCAN+rVV10": 1.9, "PBEsol": 1.54, "LDA": 1.66, "RPBE": 1.65}, {"member": "N-ended TaN(111)", "note": "Its cell has 37 Å², with an electrode strained by up to 8%. It has doubts on a distorted electrode.", "r²SCAN+rVV10": 1.33, "PBEsol": 1.06, "LDA": 1.16, "TASK": 2.02}, {"member": "N-ended ZrN(111)", "note": "Its cell has 37 Å², with an electrode strained by up to 3%. The film is reconstructed at the face that the polarisation points away from, which can move a barrier by several tenths of an eV. It has doubts on a distorted electrode. ", "r²SCAN+rVV10": 1.92, "PBEsol": 1.65, "LDA": 1.73, "RPBE": 1.7}, {"member": "Nb-ended NbN(111)", "note": "Its cell has 37 Å², with an electrode strained by up to 7%. It has doubts on a distorted electrode.", "r²SCAN+rVV10": 1.19, "PBEsol": 0.91, "LDA": 0.97, "RPBE": 0.99, "TASK": 1.84}, {"member": "Ni(111)", "note": "Its cell has 37 Å², with an electrode strained by up to 3%.", "r²SCAN+rVV10": 1.87, "PBEsol": 1.5, "LDA": 1.56, "RPBE": 1.58}, {"member": "Si-ended CoSi₂(111)", "note": "Its cell has 37 Å², with an electrode strained by up to 3%. It has doubts on a distorted electrode.", "r²SCAN+rVV10": 1.54, "PBEsol": 1.13, "LDA": 1.18, "RPBE": 1.26}, {"member": "Si-ended NiSi₂(111)", "note": "Its cell has 37 Å², with an electrode strained by up to 2%.", "r²SCAN+rVV10": 1.2, "LDA": 0.89, "RPBE": 0.95}, {"member": "Ta-ended TaC(111)", "note": "Its cell has 37 Å², with an electrode strained by up to 6%. It has doubts on spin.", "r²SCAN+rVV10": 1.18, "PBEsol": 0.88, "LDA": 0.95, "RPBE": 0.97, "TASK": 1.83}, {"member": "Ta-ended TaN(111)", "note": "Its cell has 37 Å², with an electrode strained by up to 8%. It has doubts on a distorted electrode.", "LDA": 1.18, "RPBE": 1.2, "TASK": 2.11}, {"member": "W(110)", "note": "Its cell has 75 Å², with an electrode strained by up to 5%. The film is reconstructed at the face that the polarisation points towards, which can move a barrier by several tenths of an eV. ", "r²SCAN+rVV10": 1.62, "PBEsol": 1.26, "LDA": 1.3, "RPBE": 1.36}, {"member": "Zr(0001)", "note": "Its cell has 37 Å², with an electrode strained by up to 3%. It has doubts on carriers that may spill into the film in r²SCAN+rVV10. ", "LDA": 1.15, "RPBE": 1.2}, {"member": "Zr-ended ZrB₂(0001)", "note": "Its cell has 37 Å², with an electrode strained by up to 6%. ", "r²SCAN+rVV10": 1.54, "PBEsol": 1.19, "LDA": 1.24, "RPBE": 1.28, "TASK": 2.25}, {"member": "Zr-ended ZrN(111)", "note": "Its cell has 37 Å², with an electrode strained by up to 3%. ", "r²SCAN+rVV10": 1.3, "PBEsol": 0.99, "LDA": 1.04, "RPBE": 1.08}]}, {"quantity": "the electron barrier at the top electrode, with the polarisation pointing away from it, with HSE06's band edges, in eV", "methods_and_checks": ["Each is a shorted, periodic stack at 0 K, relaxed in r²SCAN+rVV10 in VASP from one domain, with interfaces that the learned potential PET-MAD proposed. The other methods are single points on that structure. The electrodes are strained onto the film, by amounts and in cells that can differ between members. An alloy is one ordered arrangement. A stack with an electrode of pure Fe, Co or Ni has collinear spin, and any other has no spin, even if it's magnetic. A barrier is the distance from the Fermi level to the film's band edge, extrapolated to its outermost cations along the straight line of the electrostatic potential at its middle's atoms, whose slope is the field. In a polar (001) fluorite that line is fitted with a tail from each face, which falls to 31% a plane, so its field is the one that the middle would have without the faces' distortions. The values with HSE06's edges are r²SCAN+rVV10's, moved by HSE06's shift of the edge in the film's bulk, so for one bulk their changes are r²SCAN+rVV10's own. These ideal interfaces miss our marks against measured ones, which are rough, oxidised and full of defects. Our 52 barriers with HSE06's edges are a mean of 0.6 eV (28%) off, counting three that we couldn't calculate as wholly wrong, and their changes between electrodes 0.47 eV (94%), with 71% of signs right. In GaN the Fermi level always came out too near the valence band, by up to 1.2 eV. In our own tests, HSE06 in the whole stack differed from its edges alone by a mean of 0.15 eV, and by up to 0.7 (25%). An electrode twice as thick moved two stacks' barriers by up to 0.07 eV (3%), and Quantum ESPRESSO matched VASP's PBEsol barriers to a mean of 0.01 eV (under 1%). Faces of nearly the same energy can have very different barriers, and the search can miss a lower one. Between HfO₂, Hf₀.₅Zr₀.₅O₂ and ZrO₂ on one electrode, beyond the usual shift between those films, 30% of the barriers differed by over 0.25 eV (14% of their mean), and the worst by 2.5 eV, which can reverse the change on switching. So such a difference may come from the face that was found, and not from the film or electrode."], "members": [{"member": "B-ended ZrB₂(0001)", "note": "Its cell has 37 Å², with an electrode strained by up to 6%."}, {"member": "C-ended TaC(111)", "note": "Its cell has 37 Å², with an electrode strained by up to 6%.", "HSE06's edges on r²SCAN+rVV10's line-up": 1.28}, {"member": "Co(0001)", "note": "Its cell has 37 Å², with an electrode strained by up to 3%.", "HSE06's edges on r²SCAN+rVV10's line-up": 1.52}, {"member": "Cu(111)", "note": "Its cell has 37 Å², with an electrode strained by up to 4%.", "HSE06's edges on r²SCAN+rVV10's line-up": 1.62}, {"member": "Hf(0001)", "note": "Its cell has 37 Å², with an electrode strained by up to 5%. It has doubts on a band edge that may pin a lower method. ", "HSE06's edges on r²SCAN+rVV10's line-up": 0.51}, {"member": "Hf-ended HfN(111)", "note": "Its cell has 37 Å², with an electrode strained by up to 5%.", "HSE06's edges on r²SCAN+rVV10's line-up": 0.71}, {"member": "Mo(110)", "note": "Its cell has 75 Å², with an electrode strained by up to 5%. The film is reconstructed at the face that the polarisation points towards, which can move a barrier by several tenths of an eV. ", "HSE06's edges on r²SCAN+rVV10's line-up": 0.95}, {"member": "N-ended HfN(111)", "note": "Its cell has 37 Å², with an electrode strained by up to 5%. The film is reconstructed at the face that the polarisation points away from, which can move a barrier by several tenths of an eV. It has doubts on a distorted electrode.", "HSE06's edges on r²SCAN+rVV10's line-up": 2.54}, {"member": "N-ended NbN(111)", "note": "Its cell has 37 Å², with an electrode strained by up to 7%. The film is reconstructed at the face that the polarisation points away from, which can move a barrier by several tenths of an eV. It has doubts on a distorted electrode and the k-mesh.", "HSE06's edges on r²SCAN+rVV10's line-up": 2.27}, {"member": "N-ended TaN(111)", "note": "Its cell has 37 Å², with an electrode strained by up to 8%. It has doubts on a distorted electrode."}, {"member": "N-ended ZrN(111)", "note": "Its cell has 37 Å², with an electrode strained by up to 3%. The film is reconstructed at the face that the polarisation points away from, which can move a barrier by several tenths of an eV. It has doubts on a distorted electrode. ", "HSE06's edges on r²SCAN+rVV10's line-up": 2.86}, {"member": "Nb-ended NbN(111)", "note": "Its cell has 37 Å², with an electrode strained by up to 7%. It has doubts on a distorted electrode.", "HSE06's edges on r²SCAN+rVV10's line-up": 0.98}, {"member": "Ni(111)", "note": "Its cell has 37 Å², with an electrode strained by up to 3%.", "HSE06's edges on r²SCAN+rVV10's line-up": 1.54}, {"member": "Si-ended CoSi₂(111)", "note": "Its cell has 37 Å², with an electrode strained by up to 3%. It has doubts on a distorted electrode.", "HSE06's edges on r²SCAN+rVV10's line-up": 1.06}, {"member": "Si-ended NiSi₂(111)", "note": "Its cell has 37 Å², with an electrode strained by up to 2%.", "HSE06's edges on r²SCAN+rVV10's line-up": 1.65}, {"member": "Ta-ended TaC(111)", "note": "Its cell has 37 Å², with an electrode strained by up to 6%. It has doubts on spin.", "HSE06's edges on r²SCAN+rVV10's line-up": 0.99}, {"member": "Ta-ended TaN(111)", "note": "Its cell has 37 Å², with an electrode strained by up to 8%. It has doubts on a distorted electrode.", "HSE06's edges on r²SCAN+rVV10's line-up": 1.13}, {"member": "W(110)", "note": "Its cell has 75 Å², with an electrode strained by up to 5%. The film is reconstructed at the face that the polarisation points towards, which can move a barrier by several tenths of an eV. ", "HSE06's edges on r²SCAN+rVV10's line-up": 0.87}, {"member": "Zr(0001)", "note": "Its cell has 37 Å², with an electrode strained by up to 3%. It has doubts on carriers that may spill into the film in r²SCAN+rVV10. "}, {"member": "Zr-ended ZrB₂(0001)", "note": "Its cell has 37 Å², with an electrode strained by up to 6%. ", "HSE06's edges on r²SCAN+rVV10's line-up": -0.64}, {"member": "Zr-ended ZrN(111)", "note": "Its cell has 37 Å², with an electrode strained by up to 3%. "}]}, {"quantity": "the electron barrier at the top electrode, with the polarisation pointing away from it, in eV", "methods_and_checks": ["Each is a shorted, periodic stack at 0 K, relaxed in r²SCAN+rVV10 in VASP from one domain, with interfaces that the learned potential PET-MAD proposed. The other methods are single points on that structure. The electrodes are strained onto the film, by amounts and in cells that can differ between members. An alloy is one ordered arrangement. A stack with an electrode of pure Fe, Co or Ni has collinear spin, and any other has no spin, even if it's magnetic. A barrier is the distance from the Fermi level to the film's band edge, extrapolated to its outermost cations along the straight line of the electrostatic potential at its middle's atoms, whose slope is the field. In a polar (001) fluorite that line is fitted with a tail from each face, which falls to 31% a plane, so its field is the one that the middle would have without the faces' distortions. These ideal interfaces miss our marks against measured ones, which are rough, oxidised and full of defects. Our 52 barriers with HSE06's edges are a mean of 0.6 eV (28%) off, counting three that we couldn't calculate as wholly wrong, and their changes between electrodes 0.47 eV (94%), with 71% of signs right. In GaN the Fermi level always came out too near the valence band, by up to 1.2 eV. In our own tests, HSE06 in the whole stack differed from its edges alone by a mean of 0.15 eV, and by up to 0.7 (25%). An electrode twice as thick moved two stacks' barriers by up to 0.07 eV (3%), and Quantum ESPRESSO matched VASP's PBEsol barriers to a mean of 0.01 eV (under 1%). Faces of nearly the same energy can have very different barriers, and the search can miss a lower one. Between HfO₂, Hf₀.₅Zr₀.₅O₂ and ZrO₂ on one electrode, beyond the usual shift between those films, 30% of the barriers differed by over 0.25 eV (14% of their mean), and the worst by 2.5 eV, which can reverse the change on switching. So such a difference may come from the face that was found, and not from the film or electrode."], "members": [{"member": "B-ended ZrB₂(0001)", "note": "Its cell has 37 Å², with an electrode strained by up to 6%.", "r²SCAN+rVV10": 1.01, "LDA": 0.79, "RPBE": 0.81}, {"member": "C-ended TaC(111)", "note": "Its cell has 37 Å², with an electrode strained by up to 6%.", "r²SCAN+rVV10": 1.19, "PBEsol": 0.87, "LDA": 0.94, "RPBE": 0.95, "TASK": 1.9}, {"member": "Co(0001)", "note": "Its cell has 37 Å², with an electrode strained by up to 3%.", "PBEsol": 1.09, "LDA": 1.17, "RPBE": 1.16}, {"member": "Cu(111)", "note": "Its cell has 37 Å², with an electrode strained by up to 4%.", "r²SCAN+rVV10": 1.53, "PBEsol": 1.19, "LDA": 1.27, "RPBE": 1.25}, {"member": "Hf(0001)", "note": "Its cell has 37 Å², with an electrode strained by up to 5%. It has doubts on a band edge that may pin a lower method. ", "r²SCAN+rVV10": 0.42, "PBEsol": 0.16, "LDA": 0.21, "RPBE": 0.24, "TASK": 1.04}, {"member": "Hf-ended HfN(111)", "note": "Its cell has 37 Å², with an electrode strained by up to 5%.", "r²SCAN+rVV10": 0.62, "PBEsol": 0.36, "LDA": 0.41, "RPBE": 0.42, "TASK": 1.24}, {"member": "Mo(110)", "note": "Its cell has 75 Å², with an electrode strained by up to 5%. The film is reconstructed at the face that the polarisation points towards, which can move a barrier by several tenths of an eV. ", "r²SCAN+rVV10": 0.86, "PBEsol": 0.56, "LDA": 0.62, "RPBE": 0.64, "TASK": 1.53}, {"member": "N-ended HfN(111)", "note": "Its cell has 37 Å², with an electrode strained by up to 5%. The film is reconstructed at the face that the polarisation points away from, which can move a barrier by several tenths of an eV. It has doubts on a distorted electrode.", "r²SCAN+rVV10": 2.45, "PBEsol": 2.13, "LDA": 2.23, "RPBE": 2.18}, {"member": "N-ended NbN(111)", "note": "Its cell has 37 Å², with an electrode strained by up to 7%. The film is reconstructed at the face that the polarisation points away from, which can move a barrier by several tenths of an eV. It has doubts on a distorted electrode and the k-mesh.", "r²SCAN+rVV10": 2.18, "PBEsol": 1.83, "LDA": 1.94, "RPBE": 1.95}, {"member": "N-ended TaN(111)", "note": "Its cell has 37 Å², with an electrode strained by up to 8%. It has doubts on a distorted electrode.", "r²SCAN+rVV10": 1.02, "LDA": 0.89, "RPBE": 0.84, "TASK": 1.64}, {"member": "N-ended ZrN(111)", "note": "Its cell has 37 Å², with an electrode strained by up to 3%. The film is reconstructed at the face that the polarisation points away from, which can move a barrier by several tenths of an eV. It has doubts on a distorted electrode. ", "r²SCAN+rVV10": 2.77, "PBEsol": 2.4, "LDA": 2.48, "RPBE": 2.47}, {"member": "Nb-ended NbN(111)", "note": "Its cell has 37 Å², with an electrode strained by up to 7%. It has doubts on a distorted electrode.", "r²SCAN+rVV10": 0.89, "PBEsol": 0.64, "LDA": 0.7, "RPBE": 0.7, "TASK": 1.53}, {"member": "Ni(111)", "note": "Its cell has 37 Å², with an electrode strained by up to 3%.", "LDA": 1.2, "RPBE": 1.18}, {"member": "Si-ended CoSi₂(111)", "note": "Its cell has 37 Å², with an electrode strained by up to 3%. It has doubts on a distorted electrode.", "r²SCAN+rVV10": 0.96, "PBEsol": 0.64, "LDA": 0.68}, {"member": "Si-ended NiSi₂(111)", "note": "Its cell has 37 Å², with an electrode strained by up to 2%.", "r²SCAN+rVV10": 1.56, "PBEsol": 1.17, "LDA": 1.21, "RPBE": 1.27}, {"member": "Ta-ended TaC(111)", "note": "Its cell has 37 Å², with an electrode strained by up to 6%. It has doubts on spin.", "r²SCAN+rVV10": 0.9, "PBEsol": 0.64, "LDA": 0.7, "RPBE": 0.7, "TASK": 1.53}, {"member": "Ta-ended TaN(111)", "note": "Its cell has 37 Å², with an electrode strained by up to 8%. It has doubts on a distorted electrode.", "r²SCAN+rVV10": 1.03, "RPBE": 0.81, "TASK": 1.71}, {"member": "W(110)", "note": "Its cell has 75 Å², with an electrode strained by up to 5%. The film is reconstructed at the face that the polarisation points towards, which can move a barrier by several tenths of an eV. ", "r²SCAN+rVV10": 0.78, "LDA": 0.53, "RPBE": 0.55}, {"member": "Zr(0001)", "note": "Its cell has 37 Å², with an electrode strained by up to 3%. It has doubts on carriers that may spill into the film in r²SCAN+rVV10. ", "r²SCAN+rVV10": 0.22, "PBEsol": 0.0, "LDA": 0.05, "RPBE": 0.07}, {"member": "Zr-ended ZrB₂(0001)", "note": "Its cell has 37 Å², with an electrode strained by up to 6%. ", "LDA": -0.71, "TASK": -0.32}, {"member": "Zr-ended ZrN(111)", "note": "Its cell has 37 Å², with an electrode strained by up to 3%. ", "PBEsol": -0.55, "LDA": -0.51}]}, {"quantity": "the upward polarisation in the film's middle, as a share of the bulk's at the same strain, after relaxing from the upward state", "methods_and_checks": ["Each is a shorted, periodic stack at 0 K, relaxed in r²SCAN+rVV10 in VASP from one domain, with interfaces that the learned potential PET-MAD proposed. The other methods are single points on that structure. The electrodes are strained onto the film, by amounts and in cells that can differ between members. An alloy is one ordered arrangement. A stack with an electrode of pure Fe, Co or Ni has collinear spin, and any other has no spin, even if it's magnetic. The barriers' changes on switching also miss our mark. Eight are a mean of 0.7 eV (130%) from measured ones, which is worse than guessing no change. SrRuO₃'s screening length on BaTiO₃ is 2.1 and 3.4 times two measured ones. An electrode twice as thick moved two stacks' changes by 0.05 eV (14 and 10%). Faces of nearly the same energy can have very different barriers, and the search can miss a lower one. Between HfO₂, Hf₀.₅Zr₀.₅O₂ and ZrO₂ on one electrode, beyond the usual shift between those films, 30% of the barriers differed by over 0.25 eV (14% of their mean), and the worst by 2.5 eV, which can reverse the change on switching. So such a difference may come from the face that was found, and not from the film or electrode."], "members": [{"member": "B-ended ZrB₂(0001)", "note": "Its cell has 37 Å², with an electrode strained by up to 6%.", "r²SCAN+rVV10": 1.04}, {"member": "C-ended TaC(111)", "note": "Its cell has 37 Å², with an electrode strained by up to 6%.", "r²SCAN+rVV10": 1.04}, {"member": "Co(0001)", "note": "Its cell has 37 Å², with an electrode strained by up to 3%.", "r²SCAN+rVV10": 1.01}, {"member": "Cu(111)", "note": "Its cell has 37 Å², with an electrode strained by up to 4%."}, {"member": "Hf(0001)", "note": "Its cell has 37 Å², with an electrode strained by up to 5%. It has doubts on a band edge that may pin a lower method. ", "r²SCAN+rVV10": 1.02}, {"member": "Hf-ended HfN(111)", "note": "Its cell has 37 Å², with an electrode strained by up to 5%.", "r²SCAN+rVV10": 1.01}, {"member": "Mo(110)", "note": "Its cell has 75 Å², with an electrode strained by up to 5%. The film is reconstructed at the face that the polarisation points towards, which can move a barrier by several tenths of an eV. ", "r²SCAN+rVV10": 1.03}, {"member": "N-ended HfN(111)", "note": "Its cell has 37 Å², with an electrode strained by up to 5%. The film is reconstructed at the face that the polarisation points away from, which can move a barrier by several tenths of an eV. It has doubts on a distorted electrode.", "r²SCAN+rVV10": 0.98}, {"member": "N-ended NbN(111)", "note": "Its cell has 37 Å², with an electrode strained by up to 7%. The film is reconstructed at the face that the polarisation points away from, which can move a barrier by several tenths of an eV. It has doubts on a distorted electrode and the k-mesh.", "r²SCAN+rVV10": 0.99}, {"member": "N-ended TaN(111)", "note": "Its cell has 37 Å², with an electrode strained by up to 8%. It has doubts on a distorted electrode.", "r²SCAN+rVV10": 1.02}, {"member": "N-ended ZrN(111)", "note": "Its cell has 37 Å², with an electrode strained by up to 3%. The film is reconstructed at the face that the polarisation points away from, which can move a barrier by several tenths of an eV. It has doubts on a distorted electrode. ", "r²SCAN+rVV10": 0.97}, {"member": "Nb-ended NbN(111)", "note": "Its cell has 37 Å², with an electrode strained by up to 7%. It has doubts on a distorted electrode."}, {"member": "Ni(111)", "note": "Its cell has 37 Å², with an electrode strained by up to 3%.", "r²SCAN+rVV10": 1.01}, {"member": "Si-ended CoSi₂(111)", "note": "Its cell has 37 Å², with an electrode strained by up to 3%. It has doubts on a distorted electrode.", "r²SCAN+rVV10": 1.01}, {"member": "Si-ended NiSi₂(111)", "note": "Its cell has 37 Å², with an electrode strained by up to 2%.", "r²SCAN+rVV10": 0.98}, {"member": "Ta-ended TaC(111)", "note": "Its cell has 37 Å², with an electrode strained by up to 6%. It has doubts on spin."}, {"member": "Ta-ended TaN(111)", "note": "Its cell has 37 Å², with an electrode strained by up to 8%. It has doubts on a distorted electrode.", "r²SCAN+rVV10": 1.01}, {"member": "W(110)", "note": "Its cell has 75 Å², with an electrode strained by up to 5%. The film is reconstructed at the face that the polarisation points towards, which can move a barrier by several tenths of an eV. ", "r²SCAN+rVV10": 1.03}, {"member": "Zr(0001)", "note": "Its cell has 37 Å², with an electrode strained by up to 3%. It has doubts on carriers that may spill into the film in r²SCAN+rVV10. ", "r²SCAN+rVV10": 1.04}, {"member": "Zr-ended ZrB₂(0001)", "note": "Its cell has 37 Å², with an electrode strained by up to 6%. ", "r²SCAN+rVV10": 1.07}, {"member": "Zr-ended ZrN(111)", "note": "Its cell has 37 Å², with an electrode strained by up to 3%. ", "r²SCAN+rVV10": 1.05}]}, {"quantity": "the top electrode's electron barrier with the polarisation pointing away from it, less that with it pointing towards it, in eV", "methods_and_checks": ["Each is a shorted, periodic stack at 0 K, relaxed in r²SCAN+rVV10 in VASP from one domain, with interfaces that the learned potential PET-MAD proposed. The other methods are single points on that structure. The electrodes are strained onto the film, by amounts and in cells that can differ between members. An alloy is one ordered arrangement. A stack with an electrode of pure Fe, Co or Ni has collinear spin, and any other has no spin, even if it's magnetic. A barrier is the distance from the Fermi level to the film's band edge, extrapolated to its outermost cations along the straight line of the electrostatic potential at its middle's atoms, whose slope is the field. In a polar (001) fluorite that line is fitted with a tail from each face, which falls to 31% a plane, so its field is the one that the middle would have without the faces' distortions. A cubic electrode on a perovskite starts from one registry in both polarities, and otherwise each polarity has its own lowest interfaces. A change in their bonding can outweigh the imperfect screening, and reverse the sign. The barriers' changes on switching also miss our mark. Eight are a mean of 0.7 eV (130%) from measured ones, which is worse than guessing no change. SrRuO₃'s screening length on BaTiO₃ is 2.1 and 3.4 times two measured ones. An electrode twice as thick moved two stacks' changes by 0.05 eV (14 and 10%). Faces of nearly the same energy can have very different barriers, and the search can miss a lower one. Between HfO₂, Hf₀.₅Zr₀.₅O₂ and ZrO₂ on one electrode, beyond the usual shift between those films, 30% of the barriers differed by over 0.25 eV (14% of their mean), and the worst by 2.5 eV, which can reverse the change on switching. So such a difference may come from the face that was found, and not from the film or electrode."], "members": [{"member": "B-ended ZrB₂(0001)", "note": "Its cell has 37 Å², with an electrode strained by up to 6%.", "r²SCAN+rVV10": -1.05, "PBEsol": -0.96, "LDA": -0.94, "RPBE": -0.98, "TASK": -1.16}, {"member": "C-ended TaC(111)", "note": "Its cell has 37 Å², with an electrode strained by up to 6%.", "r²SCAN+rVV10": -0.93, "PBEsol": -0.83, "LDA": -0.82, "TASK": -1.06}, {"member": "Co(0001)", "note": "Its cell has 37 Å², with an electrode strained by up to 3%.", "r²SCAN+rVV10": -0.3, "PBEsol": -0.25, "LDA": -0.24, "RPBE": -0.25}, {"member": "Cu(111)", "note": "Its cell has 37 Å², with an electrode strained by up to 4%.", "r²SCAN+rVV10": -0.11, "PBEsol": -0.08, "LDA": -0.05, "RPBE": -0.1}, {"member": "Hf(0001)", "note": "Its cell has 37 Å², with an electrode strained by up to 5%. It has doubts on a band edge that may pin a lower method. ", "r²SCAN+rVV10": -0.55, "LDA": -0.55, "RPBE": -0.53, "TASK": -0.53}, {"member": "Hf-ended HfN(111)", "note": "Its cell has 37 Å², with an electrode strained by up to 5%."}, {"member": "Mo(110)", "note": "Its cell has 75 Å², with an electrode strained by up to 5%. The film is reconstructed at the face that the polarisation points towards, which can move a barrier by several tenths of an eV. ", "PBEsol": -0.68, "LDA": -0.67, "RPBE": -0.7}, {"member": "N-ended HfN(111)", "note": "Its cell has 37 Å², with an electrode strained by up to 5%. The film is reconstructed at the face that the polarisation points away from, which can move a barrier by several tenths of an eV. It has doubts on a distorted electrode."}, {"member": "N-ended NbN(111)", "note": "Its cell has 37 Å², with an electrode strained by up to 7%. The film is reconstructed at the face that the polarisation points away from, which can move a barrier by several tenths of an eV. It has doubts on a distorted electrode and the k-mesh.", "r²SCAN+rVV10": 0.28, "PBEsol": 0.29, "LDA": 0.28, "RPBE": 0.3}, {"member": "N-ended TaN(111)", "note": "Its cell has 37 Å², with an electrode strained by up to 8%. It has doubts on a distorted electrode."}, {"member": "N-ended ZrN(111)", "note": "Its cell has 37 Å², with an electrode strained by up to 3%. The film is reconstructed at the face that the polarisation points away from, which can move a barrier by several tenths of an eV. It has doubts on a distorted electrode. "}, {"member": "Nb-ended NbN(111)", "note": "Its cell has 37 Å², with an electrode strained by up to 7%. It has doubts on a distorted electrode.", "r²SCAN+rVV10": -0.3, "PBEsol": -0.27, "LDA": -0.27, "RPBE": -0.29}, {"member": "Ni(111)", "note": "Its cell has 37 Å², with an electrode strained by up to 3%.", "r²SCAN+rVV10": -0.42, "PBEsol": -0.38, "LDA": -0.35, "RPBE": -0.4}, {"member": "Si-ended CoSi₂(111)", "note": "Its cell has 37 Å², with an electrode strained by up to 3%. It has doubts on a distorted electrode."}, {"member": "Si-ended NiSi₂(111)", "note": "Its cell has 37 Å², with an electrode strained by up to 2%.", "r²SCAN+rVV10": 0.36, "PBEsol": 0.32, "LDA": 0.32, "RPBE": 0.32}, {"member": "Ta-ended TaC(111)", "note": "Its cell has 37 Å², with an electrode strained by up to 6%. It has doubts on spin.", "r²SCAN+rVV10": -0.28, "PBEsol": -0.24, "LDA": -0.25, "RPBE": -0.27, "TASK": -0.3}, {"member": "Ta-ended TaN(111)", "note": "Its cell has 37 Å², with an electrode strained by up to 8%. It has doubts on a distorted electrode.", "PBEsol": -0.37, "LDA": -0.38, "TASK": -0.4}, {"member": "W(110)", "note": "Its cell has 75 Å², with an electrode strained by up to 5%. The film is reconstructed at the face that the polarisation points towards, which can move a barrier by several tenths of an eV. ", "PBEsol": -0.78}, {"member": "Zr(0001)", "note": "Its cell has 37 Å², with an electrode strained by up to 3%. It has doubts on carriers that may spill into the film in r²SCAN+rVV10. "}, {"member": "Zr-ended ZrB₂(0001)", "note": "Its cell has 37 Å², with an electrode strained by up to 6%. ", "r²SCAN+rVV10": -2.27, "PBEsol": -1.93, "LDA": -1.94, "RPBE": -2.0, "TASK": -2.57}, {"member": "Zr-ended ZrN(111)", "note": "Its cell has 37 Å², with an electrode strained by up to 3%. ", "r²SCAN+rVV10": -1.78, "PBEsol": -1.54, "LDA": -1.56, "RPBE": -1.6}]}, {"quantity": "the top electrode's effective screening length, in Å", "methods_and_checks": ["Each is a shorted, periodic stack at 0 K, relaxed in r²SCAN+rVV10 in VASP from one domain, with interfaces that the learned potential PET-MAD proposed. The other methods are single points on that structure. The electrodes are strained onto the film, by amounts and in cells that can differ between members. An alloy is one ordered arrangement. A stack with an electrode of pure Fe, Co or Ni has collinear spin, and any other has no spin, even if it's magnetic. A barrier is the distance from the Fermi level to the film's band edge, extrapolated to its outermost cations along the straight line of the electrostatic potential at its middle's atoms, whose slope is the field. In a polar (001) fluorite that line is fitted with a tail from each face, which falls to 31% a plane, so its field is the one that the middle would have without the faces' distortions. The effective screening length is ε₀ times the barrier's change on switching, over the displacement field's. A cubic electrode on a perovskite starts from one registry in both polarities, and otherwise each polarity has its own lowest interfaces. A change in their bonding can outweigh the imperfect screening, and reverse the sign. The barriers' changes on switching also miss our mark. Eight are a mean of 0.7 eV (130%) from measured ones, which is worse than guessing no change. SrRuO₃'s screening length on BaTiO₃ is 2.1 and 3.4 times two measured ones. An electrode twice as thick moved two stacks' changes by 0.05 eV (14 and 10%). Faces of nearly the same energy can have very different barriers, and the search can miss a lower one. Between HfO₂, Hf₀.₅Zr₀.₅O₂ and ZrO₂ on one electrode, beyond the usual shift between those films, 30% of the barriers differed by over 0.25 eV (14% of their mean), and the worst by 2.5 eV, which can reverse the change on switching. So such a difference may come from the face that was found, and not from the film or electrode."], "members": [{"member": "B-ended ZrB₂(0001)", "note": "Its cell has 37 Å², with an electrode strained by up to 6%.", "r²SCAN+rVV10": -0.038}, {"member": "C-ended TaC(111)", "note": "Its cell has 37 Å², with an electrode strained by up to 6%."}, {"member": "Co(0001)", "note": "Its cell has 37 Å², with an electrode strained by up to 3%.", "r²SCAN+rVV10": -0.011}, {"member": "Cu(111)", "note": "Its cell has 37 Å², with an electrode strained by up to 4%.", "r²SCAN+rVV10": -0.004}, {"member": "Hf(0001)", "note": "Its cell has 37 Å², with an electrode strained by up to 5%. It has doubts on a band edge that may pin a lower method. ", "r²SCAN+rVV10": -0.02}, {"member": "Hf-ended HfN(111)", "note": "Its cell has 37 Å², with an electrode strained by up to 5%."}, {"member": "Mo(110)", "note": "Its cell has 75 Å², with an electrode strained by up to 5%. The film is reconstructed at the face that the polarisation points towards, which can move a barrier by several tenths of an eV. ", "r²SCAN+rVV10": -0.027}, {"member": "N-ended HfN(111)", "note": "Its cell has 37 Å², with an electrode strained by up to 5%. The film is reconstructed at the face that the polarisation points away from, which can move a barrier by several tenths of an eV. It has doubts on a distorted electrode."}, {"member": "N-ended NbN(111)", "note": "Its cell has 37 Å², with an electrode strained by up to 7%. The film is reconstructed at the face that the polarisation points away from, which can move a barrier by several tenths of an eV. It has doubts on a distorted electrode and the k-mesh.", "r²SCAN+rVV10": 0.011}, {"member": "N-ended TaN(111)", "note": "Its cell has 37 Å², with an electrode strained by up to 8%. It has doubts on a distorted electrode."}, {"member": "N-ended ZrN(111)", "note": "Its cell has 37 Å², with an electrode strained by up to 3%. The film is reconstructed at the face that the polarisation points away from, which can move a barrier by several tenths of an eV. It has doubts on a distorted electrode. "}, {"member": "Nb-ended NbN(111)", "note": "Its cell has 37 Å², with an electrode strained by up to 7%. It has doubts on a distorted electrode."}, {"member": "Ni(111)", "note": "Its cell has 37 Å², with an electrode strained by up to 3%.", "r²SCAN+rVV10": -0.016}, {"member": "Si-ended CoSi₂(111)", "note": "Its cell has 37 Å², with an electrode strained by up to 3%. It has doubts on a distorted electrode."}, {"member": "Si-ended NiSi₂(111)", "note": "Its cell has 37 Å², with an electrode strained by up to 2%.", "r²SCAN+rVV10": 0.014}, {"member": "Ta-ended TaC(111)", "note": "Its cell has 37 Å², with an electrode strained by up to 6%. It has doubts on spin.", "r²SCAN+rVV10": -0.011}, {"member": "Ta-ended TaN(111)", "note": "Its cell has 37 Å², with an electrode strained by up to 8%. It has doubts on a distorted electrode.", "r²SCAN+rVV10": -0.015}, {"member": "W(110)", "note": "Its cell has 75 Å², with an electrode strained by up to 5%. The film is reconstructed at the face that the polarisation points towards, which can move a barrier by several tenths of an eV. ", "r²SCAN+rVV10": -0.031}, {"member": "Zr(0001)", "note": "Its cell has 37 Å², with an electrode strained by up to 3%. It has doubts on carriers that may spill into the film in r²SCAN+rVV10. "}, {"member": "Zr-ended ZrB₂(0001)", "note": "Its cell has 37 Å², with an electrode strained by up to 6%. ", "r²SCAN+rVV10": -0.078}, {"member": "Zr-ended ZrN(111)", "note": "Its cell has 37 Å², with an electrode strained by up to 3%. ", "r²SCAN+rVV10": -0.063}]}, {"quantity": "the field along the polarisation, in MV/cm", "methods_and_checks": ["Each is a shorted, periodic stack at 0 K, relaxed in r²SCAN+rVV10 in VASP from one domain, with interfaces that the learned potential PET-MAD proposed. The other methods are single points on that structure. The electrodes are strained onto the film, by amounts and in cells that can differ between members. An alloy is one ordered arrangement. A stack with an electrode of pure Fe, Co or Ni has collinear spin, and any other has no spin, even if it's magnetic. A barrier is the distance from the Fermi level to the film's band edge, extrapolated to its outermost cations along the straight line of the electrostatic potential at its middle's atoms, whose slope is the field. In a polar (001) fluorite that line is fitted with a tail from each face, which falls to 31% a plane, so its field is the one that the middle would have without the faces' distortions. A cubic electrode on a perovskite starts from one registry in both polarities, and otherwise each polarity has its own lowest interfaces. A change in their bonding can outweigh the imperfect screening, and reverse the sign. The barriers' changes on switching also miss our mark. Eight are a mean of 0.7 eV (130%) from measured ones, which is worse than guessing no change. SrRuO₃'s screening length on BaTiO₃ is 2.1 and 3.4 times two measured ones. An electrode twice as thick moved two stacks' changes by 0.05 eV (14 and 10%). Faces of nearly the same energy can have very different barriers, and the search can miss a lower one. Between HfO₂, Hf₀.₅Zr₀.₅O₂ and ZrO₂ on one electrode, beyond the usual shift between those films, 30% of the barriers differed by over 0.25 eV (14% of their mean), and the worst by 2.5 eV, which can reverse the change on switching. So such a difference may come from the face that was found, and not from the film or electrode."], "members": [{"member": "B-ended ZrB₂(0001)", "note": "Its cell has 37 Å², with an electrode strained by up to 6%.", "r²SCAN+rVV10": 5.8, "PBEsol": 5.34, "LDA": 5.22, "RPBE": 5.43, "TASK": 6.44}, {"member": "C-ended TaC(111)", "note": "Its cell has 37 Å², with an electrode strained by up to 6%.", "r²SCAN+rVV10": 5.15, "PBEsol": 4.58, "LDA": 4.51, "RPBE": 4.7, "TASK": 5.88}, {"member": "Co(0001)", "note": "Its cell has 37 Å², with an electrode strained by up to 3%.", "r²SCAN+rVV10": 1.65, "PBEsol": 1.39, "LDA": 1.31}, {"member": "Cu(111)", "note": "Its cell has 37 Å², with an electrode strained by up to 4%.", "r²SCAN+rVV10": 0.61, "PBEsol": 0.46, "LDA": 0.3, "RPBE": 0.56}, {"member": "Hf(0001)", "note": "Its cell has 37 Å², with an electrode strained by up to 5%. It has doubts on a band edge that may pin a lower method. ", "r²SCAN+rVV10": 3.03, "PBEsol": 2.97, "LDA": 3.07, "RPBE": 2.95, "TASK": 2.92}, {"member": "Hf-ended HfN(111)", "note": "Its cell has 37 Å², with an electrode strained by up to 5%."}, {"member": "Mo(110)", "note": "Its cell has 75 Å², with an electrode strained by up to 5%. The film is reconstructed at the face that the polarisation points towards, which can move a barrier by several tenths of an eV. ", "r²SCAN+rVV10": 4.07, "PBEsol": 3.76, "LDA": 3.71, "RPBE": 3.86, "TASK": 4.28}, {"member": "N-ended HfN(111)", "note": "Its cell has 37 Å², with an electrode strained by up to 5%. The film is reconstructed at the face that the polarisation points away from, which can move a barrier by several tenths of an eV. It has doubts on a distorted electrode."}, {"member": "N-ended NbN(111)", "note": "Its cell has 37 Å², with an electrode strained by up to 7%. The film is reconstructed at the face that the polarisation points away from, which can move a barrier by several tenths of an eV. It has doubts on a distorted electrode and the k-mesh.", "r²SCAN+rVV10": -1.54, "PBEsol": -1.59, "LDA": -1.52, "RPBE": -1.63}, {"member": "N-ended TaN(111)", "note": "Its cell has 37 Å², with an electrode strained by up to 8%. It has doubts on a distorted electrode."}, {"member": "N-ended ZrN(111)", "note": "Its cell has 37 Å², with an electrode strained by up to 3%. The film is reconstructed at the face that the polarisation points away from, which can move a barrier by several tenths of an eV. It has doubts on a distorted electrode. "}, {"member": "Nb-ended NbN(111)", "note": "Its cell has 37 Å², with an electrode strained by up to 7%. It has doubts on a distorted electrode.", "r²SCAN+rVV10": 1.68, "PBEsol": 1.52, "LDA": 1.5, "RPBE": 1.59, "TASK": 1.73}, {"member": "Ni(111)", "note": "Its cell has 37 Å², with an electrode strained by up to 3%.", "r²SCAN+rVV10": 2.35, "PBEsol": 2.11, "LDA": 1.96, "RPBE": 2.21}, {"member": "Si-ended CoSi₂(111)", "note": "Its cell has 37 Å², with an electrode strained by up to 3%. It has doubts on a distorted electrode."}, {"member": "Si-ended NiSi₂(111)", "note": "Its cell has 37 Å², with an electrode strained by up to 2%.", "r²SCAN+rVV10": -2.01, "PBEsol": -1.78, "LDA": -1.8, "RPBE": -1.8}, {"member": "Ta-ended TaC(111)", "note": "Its cell has 37 Å², with an electrode strained by up to 6%. It has doubts on spin.", "r²SCAN+rVV10": 1.56, "PBEsol": 1.33, "LDA": 1.39, "RPBE": 1.5, "TASK": 1.66}, {"member": "Ta-ended TaN(111)", "note": "Its cell has 37 Å², with an electrode strained by up to 8%. It has doubts on a distorted electrode.", "r²SCAN+rVV10": 2.16, "PBEsol": 2.06, "LDA": 2.11, "RPBE": 2.15, "TASK": 2.25}, {"member": "W(110)", "note": "Its cell has 75 Å², with an electrode strained by up to 5%. The film is reconstructed at the face that the polarisation points towards, which can move a barrier by several tenths of an eV. ", "r²SCAN+rVV10": 4.7, "PBEsol": 4.33, "LDA": 4.25, "RPBE": 4.45}, {"member": "Zr(0001)", "note": "Its cell has 37 Å², with an electrode strained by up to 3%. It has doubts on carriers that may spill into the film in r²SCAN+rVV10. "}, {"member": "Zr-ended ZrB₂(0001)", "note": "Its cell has 37 Å², with an electrode strained by up to 6%. ", "r²SCAN+rVV10": 12.57, "PBEsol": 10.68, "LDA": 10.75, "RPBE": 11.08, "TASK": 14.21}, {"member": "Zr-ended ZrN(111)", "note": "Its cell has 37 Å², with an electrode strained by up to 3%. ", "r²SCAN+rVV10": 9.88, "PBEsol": 8.55, "LDA": 8.62, "RPBE": 8.86}]}]}